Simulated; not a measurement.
{"formula": "Hg2CdSeS2", "space_group": "Cmc2_1", "property": "quasiparticle band gap", "method": {"name": "G₀W₀ from HSE06, without phonons or spin–orbit coupling, but for the values that name the coupling", "program": "dft", "known_error": "In our tests on six crystals whose gaps in r²SCAN are too narrow to start from, G₀W₀ from HSE06 without spin–orbit coupling was 0.1 to 0.5 eV wider than the measured gap."}, "notes": ["For the gap with spin–orbit coupling, each band edge is moved as the coupling moves it in r²SCAN.", "The DFT code gives the quasiparticle levels, and our own scripts extrapolate them in plane waves and k-points and interpolate them onto a denser mesh of k-points."], "values": {"band_gap_eV": 1.09, "gap_type": "direct", "valence_top_at": "Γ", "conduction_bottom_at": "Γ", "least_direct_gap_eV": 1.09, "numerical_error_eV": 0.08, "quasiparticle_weight_at_valence_top": 0.75, "quasiparticle_weight_at_conduction_bottom": 0.79, "gap_between_the_same_states_in_HSE06_eV": 0.83, "gap_between_the_same_states_with_bare_exchange_eV": 5.9, "band_gap_with_spin_orbit_eV": 1.06, "least_direct_gap_with_spin_orbit_eV": 1.06}, "structure": {"cell": {"a": 12.642, "b": 7.3, "c": 6.891}, "sites": [["Hg", "8b", 0.1714, 0.1621, 0], ["Cd", "4a", 0, 0.3235, 0.4831], ["Se", "4a", 0, 0.3321, 0.8667], ["S", "8b", 0.1674, 0.1657, 0.371]], "relaxed_in": "r²SCAN+rVV10", "starting_structure": "a calculated one from the Alexandria database"}, "ground_state": {"method": "r²SCAN+rVV10", "program": "dft", "energy_above_hull_meV_per_atom": 43, "band_gap_eV": 0.25, "band_gap_with_spin_orbit_eV": 0.23, "magnetic_order": "none"}, "notes_on_the_results": {"notes": ["On 48 k-points, with the screening and the empty bands cut off at 100 eV, G₀W₀'s gap is an unconverged 0.89 eV. Extrapolating the mesh, from 27 and 48 points, changes that by +0.06 eV. Extrapolating the basis, by runs with harder PAW files and cutoffs of up to 260 eV on a coarser mesh, and by a remainder that is fitted to higher cutoffs in small cells, changes it by +0.13 eV. The numerical error is about ±0.08 eV, mostly from the k-mesh.", "With the coupling, r²SCAN's least direct gap is 0.27 eV. Its bands are taken not to be inverted, since the states on the gap's two sides don't exchange their weights on the elements."]}, "run_times": {"this_property": ["G₀W₀@HSE06 quasiparticle energies with their ground state, 3 runs (12 atoms): from 61 s (6 k-points, 865 bands, 105 eV screening cutoff) to 1.9 min (6 k-points, 1,618 bands, 165 eV screening cutoff) on 16 vCPUs (AMD EPYC), summing to 4.2 min.", "G₀W₀@HSE06 quasiparticle energies with their ground state, 2 runs (12 atoms): 88 s (48 k-points, 810 bands, 100 eV screening cutoff) and 7.2 min (6 k-points, 3,115 bands, 260 eV screening cutoff) on 60 vCPUs (Intel Xeon).", "G₀W₀@HSE06 quasiparticle energies with their ground state (12 atoms, 6 k-points, 810 bands, 100 eV screening cutoff): 83 s on 4 vCPUs (AMD EPYC).", "r²SCAN+rVV10 single point with band energies (12 atoms, 72 k-points, bands at 17 k-points): 45 s on 4 vCPUs (Intel Xeon Platinum 8259CL).", "r²SCAN single point, 2 runs (12 atoms): 15 s (36 k-points) and 36 s (120 k-points) on 4 vCPUs (AMD EPYC).", "r²SCAN single point with band energies (12 atoms, 72 k-points, bands at 84 k-points): 19 s on 16 vCPUs (AMD EPYC).", "r²SCAN single point with band energies, 3 runs (12 atoms): from 21 s (72 k-points, bands at 4 k-points) to 51 s (60 k-points, bands at 7 k-points) on 4 vCPUs (AMD EPYC), summing to 94 s.", "r²SCAN+SOC single point with band energies, 2 runs (12 atoms, 60 k-points): 28 s (bands at 7 k-points) and 41 s (with a search for the band edges over many further k-points) on 16 vCPUs (AMD EPYC).", "Together these used 10 vCPU-hours."]}}